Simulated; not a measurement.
{"formula": "Sr3MnSn2O9", "space_group": "P-3m1", "property": "surface energy and band edges", "of": {"face": "(0 1 -1 1)", "terminations": ["Sr3O3, with MnSn2O6 at 1.99 Å beneath it as cut", "MnSn2O6, with Sr3O3 at 1.99 Å beneath it as cut"]}, "method": {"name": "r²SCAN+U (U = 1.7 eV on Mn) on a slab, with HSE06 for the band edges that are marked so", "program": "dft", "known_error": "Magnets with a gap are untested, and on ten faces of other crystals ionisation energies were on average 0.8 eV too low in r²SCAN and 0.4 eV off in HSE06, and up to 1.7 and 1.1 too low. No slab in those tests had a U."}, "notes": ["The slab was started in the crystal's magnetic order, and no other was tried at the face.", "The band edges are the crystal's own, and leave out the face's states in the gap, which either side may hold.", "The moments are sizes, for each element's outermost atoms, however deep those lie. Each is within a sphere whose radius is about 0.4 of its atom's shortest bond, so a change in that bond at the face changes the value by that alone.", "The cut breaks 25.3 Sr–O (2.77 to 2.84 Å), 4.2 Sn–O (2.01 to 2.04 Å) and 2.1 Mn–O (1.91 Å) bonds per nm², for the two new faces together.", "The slab's two sides differ, so its energy and stress are their means, and any pair of numbers is in the order of the terminations.", "With a U, the d or f electrons at a face may have several states, and no other was sought.", "The slab is bare and stoichiometric. A learned potential (PET-OMat) chose its cut and starting positions, from which r²SCAN+U relaxed it, with its middle held. A reconstruction may have been missed.", "The values leave out spin–orbit coupling.", "The remaining notes are on the crystal's structure and ground state.", "In our tests on oxides, the gap in r²SCAN with a U missed measured ones by 0.5 eV on average, and was about as often too wide as too narrow.", "r²SCAN+U can choose the wrong magnetic order, or give one to a crystal that really has none."], "caution": "Some of these results are doubtful; see the notes after them.", "values": {"mean_surface_energy_J_per_m2": 1.25, "ionisation_energy_eV": [4.4, 5.88], "electron_affinity_eV": [2.86, 4.35], "ionisation_energy_hse06_eV": [5.14, 6.51], "electron_affinity_hse06_eV": [2.56, 3.93], "filled_surface_states_above_valence_top_eV": 0.36, "empty_surface_states_below_conduction_bottom_eV": 0.57, "mean_tensile_surface_stress_averaged_over_directions_N_per_m": 1.9, "outer_atoms_move_out_from_slab_middle_A": [{"O": {"least": -0.05, "greatest": 0.09}, "Sr": -0.22}, {"Sn": 0.0, "O": {"least": -0.16, "greatest": 0.07}, "Mn": -0.15}], "moment_within_spheres_of_topmost_atoms_μB": [{"Mn": 2.58}, {"Mn": 2.51}], "their_moment_within_spheres_in_the_crystal_μB": [{"Mn": 2.6}, {"Mn": 2.6}]}, "structure": {"cell": {"a": 5.617, "c": 6.883}, "sites": [["Sr", "1a", 0, 0, 0], ["Sr", "2d", "1/3", "2/3", 0.3381], ["Mn", "1b", 0, 0, 0.5], ["Sn", "2d", "1/3", "2/3", 0.8263], ["O", "3e", 0.5, 0, 0], ["O", "6i", 0.1606, 0.8394, 0.6588]], "relaxed_in": "r²SCAN+U (U = 1.7 eV on Mn)", "starting_structure": "a calculated one from the Alexandria database", "slab": {"atoms": 150, "thickness_A": 19.9, "surface_cell": {"a": 8.88, "b": 11.23, "gamma": 71.6}}}, "ground_state": {"method": "r²SCAN+U", "program": "dft", "energy_above_hull_meV_per_atom": 42, "magnetic_order": "antiferromagnetic"}, "notes_on_the_results": {"notes": ["Relaxed in a learned potential, the crystal itself gains a little by distorting, which may have lowered this surface energy by up to 0.09 J/m²."]}, "run_times": {"this_property": ["The learned potential PET-OMat, first guess at the structure, which DFT may not use (30 atoms): 8 s on 4 vCPUs (AMD EPYC).", "The learned potential PET-OMat, screening and relaxations of candidate slabs, 4 runs: from 98 s (at most 96 atoms, 1 face) to 5.5 min (at most 200 atoms, 4 faces) on 16 vCPUs, summing to 15 min.", "r²SCAN+U single point, 16 runs (spin-polarised): from 12 s (30 atoms, 40 k-points) to 16 min (150 atoms, 12 k-points, cell with vacuum) on 16 vCPUs, summing to 49 min.", "r²SCAN+U single point (150 atoms, 35 k-points, spin-polarised, cell with vacuum): 14 min on 32 vCPUs (AMD EPYC).", "r²SCAN+U relaxation in a fixed cell, 6 runs (spin-polarised, cell with vacuum): from 81 s (90 atoms, 4 k-points, 6 steps) to 12 min (150 atoms, 6 k-points, 10 steps) on 16 vCPUs (Intel Xeon), summing to 29 min.", "r²SCAN+U single point with band energies, 3 runs (spin-polarised, cell with vacuum): from 7.8 min (90 atoms, 8 k-points, bands at 22 k-points) to 18 min (150 atoms, 12 k-points, bands at 17 k-points) on 16 vCPUs (Intel Xeon), summing to 36 min.", "r²SCAN+U single point with band energies (30 atoms, 18 k-points, bands at 1 k-point, spin-polarised): 34 s on 4 vCPUs (Intel Xeon).", "HSE06 single point with band energies (30 atoms, 18 k-points, bands at 4 k-points, spin-polarised): 53 s on 16 vCPUs (AMD EPYC).", "HSE06 single point, 3 runs (spin-polarised, cell with vacuum): from 4.0 min (60 atoms, 6 k-points) to 13 min (90 atoms, 4 k-points) on 16 vCPUs, summing to 22 min.", "Together these used 48 vCPU-hours.", "These runs were for 3 cuts of its faces together."]}}